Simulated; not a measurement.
{"formula": "AgGa2O2(AsO4)", "space_group": "C2/c", "property": "orbital make-up of the electronic states", "method": {"name": "r²SCAN, with Löwdin's projections of the states", "program": "our DFT code", "known_error": "In our tests on 61 crystals, our DFT code and VASP agreed within 0.05 eV on a centre and 1 point on a share nine times in ten, but another choice of orbitals often changes a share by 10 to 60% of itself, and typically moves a centre by 0.1 eV, or by 0.3 for an early metal's d and 0.7 for a metal's p."}, "notes": ["Our DFT code projects the states on free atoms' orbitals, made orthogonal by Löwdin's method, and our own script averages over energy, so counts and shares are approximate.", "A shell's centre is the mean energy of the middle 80% of its filled states, over all its element's atoms, and its marks are the means around their 10% and 90% points. Its count includes its share of the bonds, so a formally empty shell has one too.", "What a shell has below the lowest energy that is counted, as in the 2s bands of N, O and F, is left out, so its count can be short.", "Energies are from the valence-band top, and states are counted down to −12 eV, or −17 for Ga 4s and As 4s. A shell may have gaps between its marks, so its centre is a mean and needn't be a level. Weight in a distant band can pull a mark far out, and the centre too.", "The shares of the highest filled and the lowest empty state are means over any states that are degenerate with them. Those within 0.3 eV can differ, since a flatter band nearby can outweigh that state.", "The remaining notes are on the crystal's structure and ground state.", "r²SCAN puts Cu's and Ag's filled d levels too high, so such a compound's gap is typically 0.8 to 1.5 eV too narrow, and can close."], "caution": "Some of these results are doubtful; see the notes after them.", "values": {"filled_shells": {"Ag 4d": {"electrons_per_atom": 9.9, "centre_eV": -1.19, "lower_mark_eV": -2.9, "upper_mark_eV": -0.2}, "Ga 4s": {"electrons_per_atom": 0.5, "centre_eV": -6.54, "lower_mark_eV": -9.2, "upper_mark_eV": -3.7}, "Ga 4p": {"electrons_per_atom": 0.7, "centre_eV": -4.42, "lower_mark_eV": -7.3, "upper_mark_eV": -2.1}, "As 4s": {"electrons_per_atom": 0.5, "centre_eV": -9.87, "lower_mark_eV": -11.3, "upper_mark_eV": -7.6}, "As 4p": {"electrons_per_atom": 1.2, "centre_eV": -5.99, "lower_mark_eV": -7.6, "upper_mark_eV": -3.5}, "O 2p": {"electrons_per_atom": 5.0, "centre_eV": -3.36, "lower_mark_eV": -6.8, "upper_mark_eV": -1.1}}, "shares_within_0.3_eV_of_the_valence_band_top_percent": {"Ag 4d": 65, "O 2p": 31, "As 4p": 1, "the rest": 3}, "shares_within_0.3_eV_of_the_conduction_band_bottom_percent": {"Ga 4s": 23, "As 4s": 10, "O 2p": 10, "Ga 4p": 2, "Ag 4d": 1, "the rest": 54}, "shares_of_the_highest_filled_state_percent": {"Ag 4d": 61, "O 2p": 35, "the rest": 3}, "shares_of_the_lowest_empty_state_percent": {"Ga 4s": 24, "As 4s": 10, "O 2p": 7, "Ag 4d": 1, "Ga 4p": 1, "the rest": 57}}, "structure": {"cell": {"a": 8.933, "b": 11.287, "c": 5.834, "beta": 114.7}, "sites": [["Ag", "4e", 0, 0.1002, 0.25], ["Ga", "8f", 0.1304, 0.4233, 0.1601], ["As", "4e", 0, 0.8052, 0.25], ["O", "8f", 0.0981, 0.2683, 0.0221], ["O", "8f", 0.1216, 0.4431, 0.4711], ["O", "8f", 0.1303, 0.1008, 0.6951]], "relaxed_in": "r²SCAN", "starting_structure": "a calculated one from the Alexandria database"}, "ground_state": {"method": "r²SCAN", "program": "our DFT code", "energy_above_hull_meV_per_atom": 70, "magnetic_order": "none"}, "notes_on_the_results": {"notes": ["The rest of the states lies in shells that aren't named, such as most elements' outer s, or in no orbital, as between the atoms. At the conduction-band bottom it is so large that the named shells are a poor description. Most metals' empty p shells aren't projected on, so their neighbours' counts and shares take in part of that weight."]}, "run_times": {"this_property": ["Our DFT code, r²SCAN single point with density of states (20 atoms, 80 k-points, 891-point k-mesh for the density of states): 36 s on 16 vCPUs (AMD EPYC)."]}}